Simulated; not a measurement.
{"formula": "SrTiGeO5", "space_group": "C2/c", "property": "large polarons", "method": {"name": "r²SCAN, by Fröhlich's model and Feynman's solution of it, from the band masses, the Born charges and the vibrations at Γ", "program": "dft", "known_error": "In our tests on six simple semiconductors and halides, the electrons' coupling lay within 20% of the value that follows from measurements in five (listed by Devreese, arXiv:cond-mat/0004497) and was half of it in CuCl (whose measured phonon we took from memory), and holes, edges of d or f bands and compounds of Pb, Bi or Po weren't tested."}, "notes": ["The remaining notes are on the crystal's structure and ground state.", "In a wide-gap oxide of Ti, V, Nb, Ta, Mo or W, the gap in r²SCAN is typically 0 to 15% below the measured edge of absorption, by our tests."], "caution": "Some of these results are doubtful; see the notes after them.", "structure": {"cell": {"a": 6.797, "b": 9.082, "c": 7.203, "beta": 113.32}, "sites": [["Sr", "4e", 0, 0.329, 0.25], ["Ti", "4a", 0, 0, 0], ["Ge", "4e", 0, 0.6863, 0.25], ["O", "4e", 0, 0.0583, 0.25], ["O", "8f", 0.0982, 0.2051, 0.6036], ["O", "8f", 0.1943, 0.433, 0.9165]], "relaxed_in": "r²SCAN", "starting_structure": "a guess, made by putting other elements into a known structure and scaling its cell"}, "values": {"electron_frohlich_coupling": null, "electron_polaron_binding_meV": null, "electron_polaron_mass_m_e": null, "hole_frohlich_coupling": null, "hole_polaron_binding_meV": null, "hole_polaron_mass_m_e": null, "mean_longitudinal_polar_phonon_meV": null}, "ground_state": {"method": "r²SCAN", "program": "dft", "energy_above_hull_meV_per_atom": 0, "magnetic_order": "none"}, "notes_on_the_results": {"notes": ["A vibration at Γ is imaginary, at 106i cm⁻¹, so the crystal would distort. That vibration's kinetic energy is 77% Ti and 18% O. The model can't be solved with that vibration. ε∞, which doesn't depend on the vibrations, is 4.32."]}, "run_times": {"this_property": ["r²SCAN DFPT Γ-point phonons, permittivity and Born charges with their ground state (16 atoms, 48 k-points, further k-points of its own for the field's response): 50 s on 16 vCPUs (Intel Xeon).", "r²SCAN single point with band energies, 2 runs (16 atoms, 48 k-points): 7 s (bands at 105 k-points) and 13 s (bands at 196 k-points) on 16 vCPUs.", "Together these used 19 vCPU-minutes."]}}